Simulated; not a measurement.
{"title": "A matched pair for the selective deposition of Mo: MoCl₅, with EtOH as the inhibitor, on TiN(100) and on SiO₂", "precursor": "MoCl₅ [molybdenum pentachloride]", "inhibitor": "EtOH [ethanol]", "co-reactant": "H₂ [hydrogen]", "series": ["Selective deposition: MoCl₅ [molybdenum pentachloride], after EtOH [ethanol], on two surfaces. The first is each member in turn, and the second is amorphous SiO₂ with 4.1 OH per nm²", "Selective deposition: each precursor, after EtOH [ethanol], on two surfaces. The first is bare TiN(100), and the second is amorphous SiO₂ with 4.1 OH per nm²", "Selective deposition: MoCl₅ [molybdenum pentachloride], after each inhibitor, on two surfaces. The first is bare TiN(100), and the second is amorphous SiO₂ with 4.1 OH per nm²"], "method": "Plane-wave PAW DFT, on periodic slabs. Learned potentials quenched any glass and proposed the poses and paths, and r²SCAN+rVV10 refined the lowest, so it gives the structures, bond lengths and charges. The other functionals' energies are single points on those structures, with hybrids only where the slab has a gap. A lower pose or path may exist, and only a few sorts of first reaction were searched. On a layer those were up to three sorts at what is left of the surface, and one attack on the inhibitor.", "known_errors": "Such calculations failed our test of whether they predict a measured selectivity. A kinetic rule, which we fixed beforehand, turned their energies into a call of growth on one surface, on the other, or with no selectivity. It was right for 22 of 50 published cases (44%), where always saying “no selectivity” is right for 25. Of the 25 selective cases it got 6 and had 3 backwards, and it called 9 of the other 25 selective. Where all the functionals agreed it was right for 19 of 38. On 24 further cases it got 11, as does that same guess. This tests the slabs, the energies and that rule together, and says nothing of any one energy's accuracy. The simpler comparisons of rates that are given here weren't tested themselves, and neither they nor the methods' agreement should be read as a forecast of whether or where a film grows. Each surface is one small, ideal patch, which is taken to stay as it is. A rate is that of the most reactive site that was found, however scarce, so a face with few such sites can seem as reactive as one with many. Steps, grain boundaries, dirt, later reactions, the precursor's decomposition in the gas and the growth of nuclei are left out, so a ratio of first steps' rates isn't a film's selectivity. This method's transition states missed our check against measurements: r²SCAN+rVV10 put 18 of 19, mostly of small molecules on silicon and metals, lower against the gas than experiments do, and was off by 0.38 eV on average (76% of their mean size, or 3.7 decades in a rate at 250 °C), and rev-vdW-DF2 by 0.30 eV (59%). A second check judged r²SCAN+rVV10's mean errors by pass marks that we fixed beforehand. Its measurements are mostly of small molecules, and its desorptions mostly of weakly bound ones, near 200 K. The 55 free-energy barriers to desorption from metals were 22% off, mostly too high, which passes, but is no better than guessing one value for all (rev-vdW-DF2 was 30% off, mostly too low, and misses). Without Au and Ag r²SCAN+rVV10's error is 32%, which would miss. The 31 on bare oxides and graphite were 18% off, which passes (rev-vdW-DF2 was 29% off, and misses). The 20 prefactors of desorption were 1.5 decades off, mostly too high, which only just passes, but is no better than guessing one value for all. The 16 free-energy barriers to a first reaction on metals were 26% off, mostly too low, which misses (rev-vdW-DF2 was 26% off, mostly too low, and misses). The 14 free-energy barriers to a layer's decomposition on metals were 51% off, mostly too high, which misses, and is no better than guessing one value for all (rev-vdW-DF2 was 50% off, and misses). The worst was four times too high, in a perfect layer that left its fragments no free site, and 3 more layers gave no value. The 10 chances that a precursor reacts at a collision were 4.2 decades off, too high in 8, which misses, and is no better than guessing one value for all (rev-vdW-DF2 was 4.0 decades off, too high in 8, and misses). About half of those references are our estimates from the dose that saturates a face, whereas the calculation is for its best site. The 12 chances that H₂ or CH₄ reacts at a collision with a metal were 1.6 decades off, too high in 12, which passes (rev-vdW-DF2 was 1.0 decades off, too high in 10, and passes). The 43 full layers' densities were 27% off, which misses. On metals the outcome was right for 42 of 43 molecules that react on heating, and 18 of 27 that leave whole, which misses. Another 5 of its slowest cases hadn't ended. No rate was checked for a precursor of Mo, Ru or Hf, on a native oxide, or for any precursor on a layer. The SiO₂ slab isn't in its lowest form. The values here count from the slab as it was prepared, unless they say otherwise.", "definitions": "Energies are electronic ones, in eV, with no zero-point term. A binding energy, a top and a reaction energy count from the surface and the molecule apart, and are negative where they lie lower. A reaction's top is its highest saddle, or what stands in for one, and its products may lie higher still. Its barrier is that top above the whole molecule's bound state, as it's given. No barrier was searched between that state and the gas or a path's start, so the desorption barrier is taken as the binding's size. A reaction's values are those of the site where its path was followed, and its product may lie lower at another. A table of the fastest reaction's rates takes each method's own fastest at each temperature. But on a layer each reaction's way in from the gas was followed too, and gives the top where it's the harder step. A layer's loss counts from the intact layer, with any co-reactant apart. It's that of one of the better-held molecules, so a weaker one may go sooner, and the last ones later. A method that has no value for it is given r²SCAN+rVV10's in the fates. Those and the uptakes are a freshly dosed layer's, before any co-reactant. A star marks what is bound to the surface, and ·H a molecule or ligand that has taken up a hydrogen.", "rates": {"about": "Rates are by transition-state theory, from each named method's energies on r²SCAN+rVV10's structures, with a value for each temperature. The spread is the range of the methods' logarithms. rev-vdW-DF2 and optB88-vdW are close kin, so their agreement shows little. Gases are ideal, with their translation, rigid rotation, symmetry number and spin. Calculated vibrations are r²SCAN+rVV10's harmonic ones, of the whole molecule and of the surface's light atoms that it engages. A small imaginary one counts as real, and any under 50 cm⁻¹ is raised to that. Vibrations from the clean face are r²SCAN+rVV10's harmonic ones for the same sort of state without the inhibitor, so they leave out any entropy that crowding takes. Estimated vibrations come from a rule of ours, which turns a gas's rigid motions into soft vibrations and is fitted to calculated ones, so their prefactors are only typical ones. On 919 calculated states, most of them outside that fit, it misses the free energy's thermal part by 12% on average (about 13-fold in a rate at 280 °C), and by far more with bulky ligands, so it's shifted to match a like calculated state where there is one. Every site is taken to cover 0.2 nm², to match the calculated one, to ignore its neighbours and to trap each molecule that strikes it while it's empty. Desorption follows from that by detailed balance. “At once” marks a constant over kT/h, about 10¹³ s⁻¹, where this theory fails and no spread is given. A reaction's rate is how fast an unreacted site is converted for good, if that were its only reaction. A product can fall back until its by-product leaves, or until a further step uses it up, which is assumed to take a second. Only the time that a site spends unreacted is counted, so a rate can exceed that step's. A layer's group that leaves as a molecule counts as lost only once it's in the gas. An H atom that splits off an arriving molecule on a metal is assumed not to return. The rate includes the wait for a molecule, so it can't exceed the collisions, and methods that all reach that limit may still differ on the barrier. Tunnelling, other conformers and a weakly bound molecule's free gliding are left out, so the spread isn't the whole error. These are single steps on an ideal face, and not rates of growth.", "celsius": [250, 400, 550], "pressures_Pa": {"precursor": 10, "inhibitor": 100, "co-reactant": 100}}, "surfaces": {"TiN(100)": {"is": "bare TiN(100)", "work_function_eV": {"r²SCAN+rVV10": 2.79}}, "SiO₂": {"is": "amorphous SiO₂ with 4.1 OH per nm²", "note": "This is one patch of 1.5 nm² of one glass, whose sites differ from each other and from other patches'. It has strained small rings, and hollows about 5 Å deep.", "slab's_band_edges_from_the_vacuum_eV": {"r²SCAN+rVV10": {"highest_filled": -8.15, "lowest_empty": -1.93}, "HSE06-D3(BJ)": {"highest_filled": -9.09, "lowest_empty": -1.75}}}}, "precursor_on_the_clean_surfaces": {"TiN(100)": {"whole_molecule": {"held_by": "4 bonds between its Cl and the face's Ti and 1 bond between its Mo and the face's N", "shortest_distances_Å": {"its Cl to the face's Ti": 2.42, "its Mo to the face's N": 2.23}, "its_most_stretched_bond": "Mo–Cl, by 10%", "bader_charge_of_the_bound_molecule_e": -1.43, "binding_energy_eV": {"r²SCAN+rVV10": -6.57, "rev-vdW-DF2": -5.69, "optB88-vdW": -5.89, "spread": "0.88 eV (13%)"}, "vibrations": "calculated", "desorption": {"log10_prefactor_per_second_at_400_C": 18.9, "log10_rate_constant_per_second": {"r²SCAN+rVV10": [-43.1, -29.3, -20.5], "rev-vdW-DF2": [-34.6, -22.7, -15.1], "optB88-vdW": [-36.6, -24.2, -16.4], "spread": [8.5, 6.6, 5.4]}}}, "fastest_reaction_by_r²SCAN+rVV10_at_400_C": {"equation": "MoCl₅ → MoCl₄* + Cl*", "doubts": ["Some of these results are doubtful; see the notes after them."], "sort": "scission of its Mo–Cl bond", "lengths_at_its_top_Å": {"Mo–Cl, parting": 3.46}, "bader_charge_of_the_gas's_atoms_at_its_end_e": -1.78, "reaction_energy_eV": {"r²SCAN+rVV10": -6.79, "rev-vdW-DF2": -5.97, "optB88-vdW": -6.19, "spread": "0.82 eV (12%)"}, "vibrations": "calculated", "log10_prefactor_per_second_at_400_C": 12.8, "notes_on_the_results": {"doubts": ["By r²SCAN+rVV10 at 400 °C its product mostly falls back, so its rate rests on the assumed further step, and would be higher if that is quicker."]}}}, "SiO₂": {"cell": "1.45 nm², 101 atoms before the gas, 1×1 k-points and 540 eV", "whole_molecule": {"held_by": "1 bond between its Mo and the face's O and 1 hydrogen bond between its Cl and the face's H", "shortest_distances_Å": {"its Mo to the face's O": 2.28, "its Cl to the face's H": 2.11}, "bader_charge_of_the_bound_molecule_e": -0.04, "binding_energy_eV": {"r²SCAN+rVV10": -1.08, "rev-vdW-DF2": -0.9, "optB88-vdW": -1.18, "HSE06-D3(BJ)": -1.15, "spread": "0.28 eV (26%)"}, "vibrations": "calculated", "desorption": {"log10_prefactor_per_second_at_400_C": 17.6, "log10_rate_constant_per_second": {"r²SCAN+rVV10": [8.3, 10.4, 11.7], "rev-vdW-DF2": [10.0, 11.7, 12.8], "optB88-vdW": [7.4, 9.7, 11.1], "HSE06-D3(BJ)": [7.6, 9.9, 11.3], "spread": [2.6, 2.0, 1.7]}}}, "fastest_reaction_by_r²SCAN+rVV10_at_400_C": {"equation": "O–H* + MoCl₅ → O–MoCl₄* + HCl", "doubts": ["Some of these results are doubtful; see the notes after them."], "sort": "exchange of its Cl with the face's O–H", "lengths_at_its_top_Å": {"O–H, parting": 1.83, "H–Cl, forming": 1.31, "Mo–O, forming": 1.96}, "reaction_energy_with_the_by_product_in_the_gas_eV": {"r²SCAN+rVV10": -0.2, "rev-vdW-DF2": -0.15, "optB88-vdW": -0.4, "HSE06-D3(BJ)": -0.35, "spread": "0.25 eV (125%)"}, "the_same_with_the_product_settled_to_a_lower_form_which_the_rates_do_not_use_eV": {"r²SCAN+rVV10": -0.67, "rev-vdW-DF2": -0.5, "optB88-vdW": -0.65, "HSE06-D3(BJ)": -0.72, "spread": "0.22 eV (33%)"}, "desorption_barrier_of_the_by_product_eV": {"r²SCAN+rVV10": 0.34, "rev-vdW-DF2": 0.31, "optB88-vdW": 0.4, "HSE06-D3(BJ)": 0.37, "spread": "0.09 eV (26%)"}, "vibrations": "calculated", "log10_prefactor_per_second_at_400_C": 13.3, "notes_on_the_results": {"doubts": ["Another proposed path, which might be lower, came to nothing in DFT."]}}, "other_reactions": [{"equation": "MoCl₅ → MoCl₄* + Cl*", "no_result": "DFT followed it, but its top, its product or its rate was unsound, so its values are left out. As calculated it wasn't clearly faster than those that are given, though it might be."}]}}, "inhibitor_on_the_clean_surfaces": {"TiN(100)": {"whole_molecule": {"held_by": "1 bond between its O and the face's Ti and 1 hydrogen bond between its H and the face's N", "shortest_distances_Å": {"its O to the face's Ti": 2.28, "its H to the face's N": 2.18}, "bader_charge_of_the_bound_molecule_e": -0.03, "binding_energy_eV": {"r²SCAN+rVV10": -0.9, "rev-vdW-DF2": -0.77, "optB88-vdW": -0.86, "spread": "0.13 eV (14%)"}, "vibrations": "calculated", "desorption": {"log10_prefactor_per_second_at_400_C": 16.4, "log10_rate_constant_per_second": {"r²SCAN+rVV10": [9.0, 10.7, 11.7], "rev-vdW-DF2": [10.2, 11.6, 12.5], "optB88-vdW": [9.4, 11.0, 11.9], "spread": [1.2, 0.9, 0.8]}}}, "fastest_reaction_by_r²SCAN+rVV10_at_400_C": {"equation": "EtOH → OEt* + H*, by O–H scission, with the H going to the face's N", "doubts": ["Some of these results are doubtful; see the notes after them."], "sort": "scission of its O–H bond at the face's N", "lengths_at_its_top_Å": {"O–H, parting": 1.27, "H–N, forming": 1.26}, "bader_charge_of_the_gas's_atoms_at_its_end_e": -0.27, "vibrations": "calculated", "log10_prefactor_per_second_at_400_C": 12.7, "notes_on_the_results": {"doubts": ["By r²SCAN+rVV10 at 400 °C its H could return within a second, so its rate holds only if that H is carried off."]}}, "other_reactions": [{"equation": "EtOH → C₂H₅O* + H*, by C–H scission, with the H going to the face's N", "notes_on_the_results": {"doubts": ["At 400 °C its product mostly falls back."]}}, {"equation": "EtOH → C₂H₅O* + H*, by C–H scission, on the face's metal atoms"}]}, "SiO₂": {"cell": "1.45 nm², 101 atoms before the gas, 1×1 k-points and 540 eV", "whole_molecule": {"held_by": "1 hydrogen bond between its O and the face's H and 1 hydrogen bond between its H and the face's O", "shortest_distances_Å": {"its O to the face's H": 1.59, "its H to the face's O": 1.91}, "bader_charge_of_the_bound_molecule_e": 0.04, "binding_energy_eV": {"r²SCAN+rVV10": -1.0, "rev-vdW-DF2": -0.98, "optB88-vdW": -1.11, "HSE06-D3(BJ)": -1.01, "ωB97M-V": -0.96, "spread": "0.15 eV (15%)"}, "vibrations": "calculated", "desorption": {"log10_prefactor_per_second_at_400_C": 16.8, "log10_rate_constant_per_second": {"r²SCAN+rVV10": [8.3, 10.2, 11.4], "rev-vdW-DF2": [8.5, 10.4, 11.5], "optB88-vdW": [7.3, 9.4, 10.7], "HSE06-D3(BJ)": [8.2, 10.1, 11.3], "ωB97M-V": [8.7, 10.5, 11.6], "spread": [1.4, 1.1, 0.9]}}}, "fastest_reaction_by_r²SCAN+rVV10_at_400_C": {"equation": "OH* + EtOH → OEt* + H₂O", "doubts": ["Some of these results are doubtful; see the notes after them."], "sort": "condensation of its O–H with the face's O–H group", "lengths_at_its_top_Å": {"O–H, parting": 1.16, "Si–O, forming": 1.79, "H–O, forming": 1.18}, "reaction_energy_with_the_by_product_in_the_gas_eV": {"r²SCAN+rVV10": -0.16, "rev-vdW-DF2": -0.16, "optB88-vdW": -0.21, "HSE06-D3(BJ)": -0.16, "ωB97M-V": -0.19, "spread": "0.05 eV (31%)"}, "desorption_barrier_of_the_by_product_eV": "The products lie under 0.1 eV higher apart than where the path ended, which may be a strained state.", "vibrations": "calculated", "log10_prefactor_per_second_at_400_C": 11.5, "notes_on_the_results": {"doubts": ["A stretch of its way has no located saddle, and a higher one may lie there.", "One of its bonds parts where no saddle was located, so its saddle is that of another stage."]}}, "other_reactions": [{"equation": "EtOH → OEt* + H*, by O–H scission, opening one of the face's Si–O bonds", "notes_on_the_results": {"doubts": ["At 400 °C its product mostly falls back.", "A path with a saddle 0.37 eV lower was passed over, for its poorer product or its other stages."]}}]}}, "inhibitor_layers": {"TiN(100)": {"form": "a layer of C₂H₅O from EtOH, held by O–Ti bonds (EtOH → C₂H₅O* + ½ H₂)", "molecules_in_the_cell": 12, "molecules_per_nm2": 6.7, "bonds_to_the_face": {"O–Ti": {"for_each_molecule": 1.0, "mean_Å": 1.82}}, "share_of_the_face_hidden_from_above": 0.98, "widest_opening_from_above_Å": 0.5, "widest_opening_with_one_missing_Å": 2.6, "energy_of_adding_the_first_eV": {"r²SCAN+rVV10": -1.43, "rev-vdW-DF2": -1.22, "optB88-vdW": -1.38, "spread": "0.21 eV (15%)"}, "loss_by_heat": {"equation": "C₂H₅O* → C₂H₅* + O*", "doubts": ["Some of these results are doubtful; see the notes after them."], "reaction_energy_eV": {"r²SCAN+rVV10": 0.72, "rev-vdW-DF2": 0.97, "optB88-vdW": 0.84, "spread": "0.25 eV (35%)"}, "vibrations": "calculated and estimated", "log10_rate_of_crossing_its_top_per_molecule_per_second": {"r²SCAN+rVV10": [-0.5, 2.1], "rev-vdW-DF2": [-4.8, -0.7, 2.0], "optB88-vdW": [-3.9, 0.1, 2.6]}, "notes_on_the_results": {"doubts": ["By r²SCAN+rVV10 at 400 °C its product mostly falls back, so its rate of crossing is an upper limit on its decomposing by this path.", "In C₂H₅O* → C₂H₅* + O* nothing was followed to the gas. Its products lie where the path ended, which may be far above their lowest places. So the molecule may decompose nearly as fast as it crosses that top."]}}, "loss_by_H₂": {"equation": "C₂H₅O* + H₂ → EtOH + H*", "note": "In r²SCAN+rVV10 its top is crossed far faster than this, and the rate is set by the escape of what leaves.", "reaction_energy_with_the_by_product_adsorbed_eV": {"r²SCAN+rVV10": 0.4, "rev-vdW-DF2": 0.48, "optB88-vdW": 0.53, "spread": "0.13 eV (32%)"}, "reaction_energy_with_the_by_product_in_the_gas_eV": {"r²SCAN+rVV10": 2.13, "rev-vdW-DF2": 2.01, "optB88-vdW": 2.23, "spread": "0.22 eV (10%)"}, "vibrations": "calculated", "log10_rate_per_molecule_per_second": {"rev-vdW-DF2": [-11.3, -6.9], "optB88-vdW": [-13.4, -8.6]}}}, "SiO₂": {"form": "a layer of C₂H₅O from EtOH, held by O–Si bonds, in place of some of the face's OH (EtOH + OH* → C₂H₅O* + H₂O)", "molecules_in_the_cell": 5, "molecules_per_nm2": 3.4, "height_Å": 2.1, "bonds_to_the_face": {"O–Si": {"for_each_molecule": 1.0, "mean_Å": 1.61}}, "hydrogen_bonds": {"the face's O–H to its O": {"for_each_molecule": 0.2, "mean_Å": 2.04}}, "share_of_the_face_hidden_from_above": 0.62, "widest_opening_with_one_missing_Å": 4.8, "face's_protons_left_in_the_cell": {"O–H": 1}, "energy_of_adding_the_first_eV": {"r²SCAN+rVV10": -0.2, "rev-vdW-DF2": -0.21, "optB88-vdW": -0.29, "HSE06-D3(BJ)": -0.23, "ωB97M-V": -0.24, "spread": "0.09 eV (45%)"}, "loss_by_heat": {"equation": "C₂H₅O* + H* → EtOH", "doubts": ["Some of these results are doubtful; see the notes after them."], "reaction_energy_with_the_by_product_in_the_gas_eV": {"r²SCAN+rVV10": 2.22, "rev-vdW-DF2": 2.04, "optB88-vdW": 2.22, "HSE06-D3(BJ)": 2.13, "ωB97M-V": 2.23, "spread": "0.19 eV (9%)"}, "vibrations": "calculated", "log10_rate_per_molecule_per_second": {"r²SCAN+rVV10": [-3.4, 0.7, 3.0], "rev-vdW-DF2": [-1.8, 1.7, 3.7], "optB88-vdW": [-3.4, 0.9, 3.3], "HSE06-D3(BJ)": [-2.7, 0.9, 3.1], "ωB97M-V": [-3.6, 0.3, 2.6], "spread": [1.8, 1.4, 1.1]}, "notes_on_the_results": {"doubts": ["Another proposed path, which might be lower, came to nothing in DFT.", "The step C₂H₅O* + H* → EtOH uses up a cell's 1 remaining acidic H, so by itself it can take at most 1 of its 5 molecules, and only thins the layer."]}}, "loss_by_H₂": {"equation": "C₂H₅O* + H₂ → EtOH + H*", "doubts": ["Some of these results are doubtful; see the notes after them."], "reaction_energy_with_the_by_product_in_the_gas_eV": {"r²SCAN+rVV10": 1.33, "rev-vdW-DF2": 1.22, "optB88-vdW": 1.37, "HSE06-D3(BJ)": 1.21, "ωB97M-V": 1.31, "spread": "0.16 eV (12%)"}, "vibrations": "calculated", "log10_rate_per_molecule_per_second": {"r²SCAN+rVV10": [-17.4, -12.7, -9.7], "rev-vdW-DF2": [-16.9, -12.3, -9.4], "optB88-vdW": [-17.4, -12.7, -9.7], "HSE06-D3(BJ)": [-17.2, -12.5, -9.5], "ωB97M-V": [-18.4, -13.4, -10.3], "spread": [1.5, 1.1, 0.9]}, "notes_on_the_results": {"doubts": ["One of its bonds parts where no saddle was located, so its saddle is that of another stage."]}}, "notes_on_the_results": {"doubts": ["By r²SCAN+rVV10 this form wouldn't be taken up in 100 s at 100 Pa and then stay for a second, between 100 and 300 °C, so the layer may not form."]}}}, "precursor_on_a_full_layer": {"TiN(100)": {"note": "These take the layer as given, though r²SCAN+rVV10 doesn't show it to stay at 550 °C.", "cell": "1.78 nm², with 256 atoms in the slab and its layer, 2×2 k-points and a cutoff of 540 eV", "doubts": ["Some of these results are doubtful; see the notes after them."], "whole_molecule": {"held_by": "the charge that it has traded with the surface, with no bond or hydrogen bond, going by distances", "shortest_distances_Å": {"its Cl to an inhibitor's H": 2.76}, "height_of_its_Mo_above_the_undisturbed_layer's_highest_heavy_atom_Å": 3.1, "bader_charge_of_the_bound_molecule_e": -0.74, "binding_energy_eV": {"r²SCAN+rVV10": -1.58, "rev-vdW-DF2": -1.23, "optB88-vdW": -1.48, "spread": "0.35 eV (22%)"}, "vibrations": "estimated", "desorption": {"log10_prefactor_per_second_at_400_C": 16.8, "log10_rate_constant_per_second": {"r²SCAN+rVV10": [3.0, 6.1, 8.1], "rev-vdW-DF2": [6.4, 8.7, 10.2], "optB88-vdW": [3.9, 6.8, 8.6], "spread": [3.4, 2.6, 2.1]}}}, "fastest_reaction_by_r²SCAN+rVV10_at_400_C": {"equation": "MoCl₅ → MoCl₄* + Cl*", "doubts": ["Some of these results are doubtful; see the notes after them."], "sort": "scission of its Mo–Cl bond", "lengths_at_its_top_Å": {"Mo–Cl, parting": 2.79}, "reaction_energy_eV": {"r²SCAN+rVV10": -1.72, "rev-vdW-DF2": -1.1, "optB88-vdW": -1.41, "spread": "0.62 eV (36%)"}, "vibrations": "from the clean face and estimated", "log10_prefactor_per_second_at_400_C": 10.8, "notes_on_the_results": {"doubts": ["By r²SCAN+rVV10 at 400 °C its product mostly falls back, so its rate rests on the assumed further step, and would be higher if that is quicker.", "Its saddle wasn't followed down to the reactants and the products.", "Its product has a MoCl₄ with no bond to the face or the layer. Whether that would stay wasn't calculated."]}}, "notes_on_the_results": {"doubts": ["The bound precursor is partly or wholly an ion, with no bond to the face or the layer. Such ions repel, so this binding holds only for about one to a cell, and doesn't show that they would fill the sites. No hybrid checked that transfer of charge, which semilocal functionals tend to overstate."]}}, "SiO₂": {"note": "These take the layer as given, though r²SCAN+rVV10 doesn't show it to stay at 250 or 400 or 550 °C.", "cell": "1.45 nm², with 131 atoms in the slab and its layer, 1×1 k-points and a cutoff of 540 eV", "not_searched": ["The clean face's reaction MoCl₅ → MoCl₄* + Cl* wasn't searched here."], "whole_molecule": {"held_by": "no bond or hydrogen bond, going by distances", "shortest_distances_Å": {"its Cl to an inhibitor's H": 2.81}, "height_of_its_Mo_above_the_undisturbed_layer's_highest_heavy_atom_Å": 0.0, "bader_charge_of_the_bound_molecule_e": 0.0, "binding_energy_eV": {"r²SCAN+rVV10": -0.63, "rev-vdW-DF2": -0.55, "optB88-vdW": -0.85, "HSE06-D3(BJ)": -0.81, "spread": "0.30 eV (48%)"}, "vibrations": "estimated", "desorption": {"log10_prefactor_per_second_at_400_C": 16.5, "log10_rate_constant_per_second": {"r²SCAN+rVV10": [11.9, 13.0, "at once"], "rev-vdW-DF2": [12.6, "at once", "at once"], "optB88-vdW": [9.7, 11.2, 12.2], "HSE06-D3(BJ)": [10.1, 11.6, 12.4], "spread": [2.9, null, null]}}}, "fastest_reaction_by_r²SCAN+rVV10_at_400_C": {"equation": "[C₂H₅O]* + MoCl₅ → Cl* + [C₂H₅O]MoCl₄, where the inhibitor's group is in square brackets", "sort": "an attack at the O that anchors the inhibitor, with a ligand going to the face's Si", "lengths_at_its_top_Å": {"Mo–Cl, parting": 2.57, "O–Si, parting": 2.4, "Mo–O, forming": 1.91, "Cl–Si, forming": 2.2}, "reaction_energy_with_the_by_product_in_the_gas_eV": {"r²SCAN+rVV10": -0.01, "rev-vdW-DF2": 0.01, "optB88-vdW": 0.09, "HSE06-D3(BJ)": -0.03, "spread": "0.12 eV"}, "desorption_barrier_of_the_by_product_eV": {"r²SCAN+rVV10": 0.77, "rev-vdW-DF2": 0.71, "optB88-vdW": 1.03, "HSE06-D3(BJ)": 0.89, "spread": "0.32 eV (42%)"}, "vibrations": "calculated and estimated", "log10_prefactor_per_second_at_400_C": 11.1}, "other_reactions": [{"equation": "O–H* + MoCl₅ → O–MoCl₄* + HCl", "doubts": ["Some of these results are doubtful; see the notes after them."], "r²SCAN+rVV10": {"reaction_energy_with_the_by_product_in_the_gas_eV": 0.05}, "notes_on_the_results": {"doubts": ["Other bonds changed too, or an inhibitor was pushed up, and the energies include that."]}}]}}, "precursor_on_a_layer_with_one_molecule_missing": {"TiN(100)": {"note": "These take the layer as given, though r²SCAN+rVV10 doesn't show it to stay at 550 °C.", "cell": "1.78 nm², with 248 atoms in the slab and its layer, 2×2 k-points and a cutoff of 540 eV", "whole_molecule": {"held_by": "bonding of its Cl to the face's Ti and bonding of its Mo to an inhibitor's O", "shortest_distances_Å": {"its Mo to an inhibitor's O": 2.25, "its Cl to the face's Ti": 2.41}, "height_of_its_Mo_above_the_undisturbed_layer's_highest_heavy_atom_Å": -0.6, "bader_charge_of_the_bound_molecule_e": -1.29, "binding_energy_eV": {"r²SCAN+rVV10": -3.1, "rev-vdW-DF2": -2.02, "optB88-vdW": -2.42, "spread": "1.08 eV (35%)"}, "vibrations": "estimated", "desorption": {"log10_prefactor_per_second_at_400_C": 19.3, "log10_rate_constant_per_second": {"r²SCAN+rVV10": [-9.8, -3.3, 0.8], "rev-vdW-DF2": [0.6, 4.8, 7.4], "optB88-vdW": [-3.3, 1.8]}}}, "fastest_reaction_by_r²SCAN+rVV10_at_400_C": {"equation": "[C₂H₅O]* + MoCl₅ → Cl* + [C₂H₅O]MoCl₄, where the inhibitor's group is in square brackets", "doubts": ["Some of these results are doubtful; see the notes after them."], "sort": "an attack at the O that anchors the inhibitor, with a ligand going to the face's Ti", "reaction_energy_with_the_by_product_in_the_gas_eV": {"r²SCAN+rVV10": -0.55, "rev-vdW-DF2": -0.55, "optB88-vdW": -0.47, "spread": "0.08 eV (15%)"}, "vibrations": "estimated", "notes_on_the_results": {"doubts": ["Its energy rises all the way to its products, with no transition state.", "The surface without what leaves was built afresh from the undisturbed layer, which gave a lower form than the search's own. No path to that form was searched.", "In that form its ligand is on a like atom near the one that its path reached."]}}}, "SiO₂": {"note": "These take the layer as given, though r²SCAN+rVV10 doesn't show it to stay at 250 or 400 or 550 °C.", "cell": "1.45 nm², with 125 atoms in the slab and its layer, 1×1 k-points and a cutoff of 540 eV", "not_searched": ["The clean face's reaction MoCl₅ → MoCl₄* + Cl* wasn't searched here."], "whole_molecule": {"held_by": "bonding of its Mo to the face's O", "shortest_distances_Å": {"its Mo to the face's O": 2.25}, "height_of_its_Mo_above_the_undisturbed_layer's_highest_heavy_atom_Å": 1.5, "bader_charge_of_the_bound_molecule_e": -0.09, "binding_energy_eV": {"r²SCAN+rVV10": -1.08, "rev-vdW-DF2": -0.94, "optB88-vdW": -1.16, "HSE06-D3(BJ)": -1.12, "spread": "0.22 eV (20%)"}, "vibrations": "estimated", "desorption": {"log10_prefactor_per_second_at_400_C": 17.6, "log10_rate_constant_per_second": {"r²SCAN+rVV10": [7.7, 9.9, 11.3], "rev-vdW-DF2": [9.0, 11.0, 12.2], "optB88-vdW": [6.9, 9.3, 10.8], "HSE06-D3(BJ)": [7.4, 9.7, 11.1], "spread": [2.1, 1.7, 1.4]}}}, "other_reactions": [{"equation": "[C₂H₅O]* + MoCl₅ → Cl* + [C₂H₅O]MoCl₄, where the inhibitor's group is in square brackets", "r²SCAN+rVV10": {"reaction_energy_with_the_by_product_in_the_gas_eV": -0.03}}]}}, "comparison": {"about": "These are calculated steps on ideal slabs, and no forecast of whether or where a film grows, even where the methods agree. A rule that we built on such steps called 22 of 50 published cases of selective deposition rightly (44%), where always saying “no selectivity” gets 25. What follows comes from the same states as the rates above. The precursor's uptake is how often an empty site gains it for at least a second. Where the bound molecule stays that long, every collision is assumed to count, less any that a calculated saddle before that state turns back. Otherwise it's the collisions times the chance of its likeliest reaction that leaves its central atom there. It has a range where a product can fall back or carry that atom off, or where the whole molecule, if it ignored its neighbours, would fill most sites but leaves within a second, as the further step that uses that state up takes a second or no time. Where r²SCAN+rVV10 has a by-product leave within that second, its calculated exit is the further step, and gives no range. By our own criterion the inhibitor stays where a lone molecule takes the layer's form within 100 s at 100 Pa, and then can't return to the gas within a second. A form that loses an H to a metal, or an acidic one to a bare metallic nitride's N or a metal's adsorbed O (whose hop to the metal is assumed), stays instead unless it's over 0.2 eV uphill in free energy, with that H adsorbed or gone as H₂ at 0.1 Pa, and always where we lack the H's energy. The layer is then taken to be complete, unless heat removes one of its molecules, or takes one over the top of a scission on a metal (other than a β hydrogen's), within a second, which may only thin it, and the precursor then has no rate. Nor has it where a form that wouldn't last crosses such a top, or loses one of two fragments other than H, sooner than it returns to the gas. Otherwise, where no form stays the surface is taken to be clean, though a few molecules may still break there, and where only another form does, whose layer wasn't calculated, the precursor has no rate. A layer is full by our own cut-off on what a further molecule gains, and a missing molecule's site is as it was before the inhibitor came. Further bonds, cross-links and reactions of a molecule's leftover ligands are left out, and only a few sorts of loss were searched. A form that has given off a by-product is assumed not to return, though on a hydroxylated oxide it might, by taking a neighbouring OH's proton.", "the_inhibitor's_fate": {"TiN(100)": {"r²SCAN+rVV10": ["stays", "stays", "thins or decomposes"], "rev-vdW-DF2": ["stays", "stays", "thins or decomposes"], "optB88-vdW": ["stays", "thins or decomposes", "thins or decomposes"]}, "SiO₂": {"r²SCAN+rVV10": ["reacts too slowly to stay", "is thinned by heat", "is thinned by heat"], "rev-vdW-DF2": ["reacts too slowly to stay", "reacts too slowly to stay", "is thinned by heat"], "optB88-vdW": ["reacts too slowly to stay", "is thinned by heat", "is thinned by heat"], "HSE06-D3(BJ)": ["reacts too slowly to stay", "reacts too slowly to stay", "reacts too slowly to stay"], "ωB97M-V": ["reacts too slowly to stay", "reacts too slowly to stay", "reacts too slowly to stay"]}}, "log10_of_the_precursor's_uptake_on_TiN(100)_over_that_on_SiO₂": {"without the inhibitor": {"r²SCAN+rVV10": [1.0, 1.8, 2.2], "rev-vdW-DF2": [2.0, 2.5, 2.8], "optB88-vdW": [0.0, 0.4, 1.0], "spread": [2.0, 2.1, 1.8]}}, "at_400_C": {"the inhibitor": "By r²SCAN+rVV10, on TiN(100) the inhibitor stays, and on SiO₂ it is thinned by heat. On TiN(100) the layer's form lasts only if the H that it loses is carried off. On TiN(100) heat breaks up a better-held molecule of the layer in very roughly 10^1 s (C₂H₅O* → C₂H₅* + O*, +0.7 eV), though its fragments may rejoin. What that leaves can differ from the calculated gap. On SiO₂ heat removes a better-held molecule of the layer in very roughly 10^-1 s (C₂H₅O* + H* → EtOH, +2.2 eV), but that uses up the acidic H, and so only thins it. What that leaves can differ from the calculated gap. By optB88-vdW, on TiN(100) it thins or decomposes. By rev-vdW-DF2, HSE06-D3(BJ) and ωB97M-V, on SiO₂ it reacts too slowly to stay.", "without the inhibitor": "By r²SCAN+rVV10, on TiN(100) the precursor binds by 6.6 eV and stays, and is assumed to be taken up at every collision, which is an upper limit, as any barrier on its way in is left out. On SiO₂ the precursor is taken up by reacting (O–H* + MoCl₅ → O–MoCl₄* + HCl), at about 10^2 s⁻¹. On SiO₂ that reaction may have an easier way than the one that is given, so the rate may be too low. Its calculated uptake is at least tenfold faster on TiN(100) by r²SCAN+rVV10 and rev-vdW-DF2, but within tenfold on the two by optB88-vdW. It's over 1 s⁻¹ on both by all 3 methods."}}, "run_times": {"about": "Measured hours of all the calculations that this pair draws on, most of which other records share. A card is a GPU.", "programs": ["dft", "dft", "PET-MAD-S 1.6.0", "dft-python", "simple-dftd3 1.7"], "r²SCAN+rVV10": {"core_hours": 2362.2}, "rev-vdW-DF2": {"core_hours": 219.34}, "optB88-vdW": {"core_hours": 270.21}, "HSE06-D3(BJ)": {"core_hours": 1.73, "card_hours": 0.27}, "ωB97M-V": {"core_hours": 0.88, "card_hours": 0.2}, "searches, and other runs": {"core_hours": 990.23, "card_hours": 0.28}}}